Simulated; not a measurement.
{"what": "The passage of one CH₄ molecule from the gas through monolayer 1H-MoS₂ with a vacancy of one Mo and all its six S neighbours.", "series": ["Gases through monolayer 1H-MoS₂ with a vacancy of one Mo and all its six S neighbours (the gas changes)", "CH₄ through openings in monolayer 1H-MoS₂ (the opening changes)", "CH₄ through sheets with a vacancy of one metal and all its six chalcogen neighbours (the sheet changes)"], "method": "Plane-wave PAW DFT in VASP 6.6.1, with Gaussian smearing of 0.01 eV, and a correction of the energy for the cell's dipole. Structures, and every value that names no other method, are from r²SCAN+rVV10 on Γ alone, at its own lattice constant. Structures, paths and vibrations are on quicker settings (450 eV, coarser grids and softer datasets), and the values under energies are single points at 500 eV. At each minimum and top the next lower total moment was tried too. So was the next higher, if the free guest and the empty sheet have that much, if moments were opposed, or if the gap for turning a spin was under 1.2 eV. Where a low-lying state had two or more unpaired electrons on separate atoms, one start with those opposed was tried as well. The values of HSE06+D3(BJ), rev-vdW-DF2, RPBE+D3(0) are single points at those structures, from r²SCAN+rVV10's lowest spin state and any of another total within 0.4 eV, and not their own minima or saddles. D3 is added by the library dftd3, with no three-body term. Each value under energies includes the change that r²SCAN+rVV10 gave on a shifted 2×2 k-mesh. The periodic cell is neutral, with one guest, and the sheet free-standing, with no substrate or field. Spin is collinear, with no spin–orbit coupling. Energies are static, with no zero-point or thermal terms, except where they say so.", "search": "The learned potential PET-MAD-S 1.6 proposed the structures. It relaxed the gas from 36 random places and turns within the sheet, each at a fixed height and within 3.4 Å of the defect's middle, and from ten above it. From 6 of the lowest of those in which the gas and the sheet stayed whole, it pulled the gas out to both sides, which gave 4 whole ways through. r²SCAN+rVV10 followed the lowest 2 unlike ones from end to end, by our own optimiser: each image was relaxed across the path, with a spring to its proposed place, and the saddles of any highest humps were then converged with no spring. A saddle's order was tested only in the gas's own vibrations. Minima were relaxed in r²SCAN+rVV10 with every atom free and the cell fixed. No way was tried on which the gas comes out in pieces or changes atoms with the sheet, and reactions weren't searched for, so a lower route or minimum may exist.", "lab_check": "This kind missed four of its five marks against measurements, in r²SCAN+rVV10, one of them only for want of two rates. The barriers out of bilayer silica's cage for Ar, Kr and Xe are 1% under, 11% over and 22% over those that we infer from release temperatures on Ru (Zhong et al., Adv. Funct. Mater. 29, 1806583), so their rise from Ar to Xe is 57% too steep. Ten wells on graphene are 19% deeper in all than values scaled from graphite's, and neon's twice as deep. Three wells' heights are within 4%. Of twelve measured limits on rates through perfect sheets, ten are met, and for two we have no rate. We found no measured barrier for a known vacancy, boundary or hole, so those are unchecked.", "known_errors": "The search can miss a lower path or minimum. Eight random cases were searched again, harder and from another seed: seven gave the same within 2 meV, and one a top 16% higher. In cells 1.8 times as large, three cases on graphene and h-BN had tops and wells within 7%. The other functionals are at the main one's lattice constant, so part of their spread is strain. In graphene and h-BN, RPBE gains about 0.8 eV for each Å by which the sheet's bonds lengthen in all, which can be most of a low barrier, and rev-vdW-DF2 a third of that. On the chalcogenides that turns the relaxations' noise into up to 0.01 eV, or all of helium's well. ", "definitions": "Energies count from the free, relaxed gas and the empty sheet, unless they say otherwise. The path runs from above the sheet to below it. A height is that of the gas's centre of mass over the sheet's middle plane, as that lies about the opening. A well is a minimum in which the gas is whole, and none of its atoms lies within 1.2 times their covalent radii's sum of one of the sheet's. A minimum that fails that test counts as bonded, but for a noble gas's. The energy that is simply called the well's is that of the lowest before the path's first hump, or where the faces are alike, of any deeper one after its last, whose mirror image would come first. One within the opening is any between the first and last humps, and can lie outside the sheet. The contacts are the shortest, and the tightest for the atoms' covalent radii, and needn't be whole shells. An element's widening is the mean move, away from the gas and within the sheet's plane, of its atom that is nearest to the gas and any up to 0.3 Å further.", "doubts": ["Some of these results are doubtful; see the notes after them."], "empty_sheet": {"cell": "Mo26S48", "lattice_constant_A": 3.176, "faces_are_alike": true, "widest_straight_channel_radius_to_the_nuclei_A": 3.09, "cell_moment_muB": {"r²SCAN+rVV10": 6.0, "HSE06+D3(BJ)": 6.0, "rev-vdW-DF2": 6.0, "RPBE+D3(0)": 6.0}, "largest_opposed_moments_in_the_atoms'_spheres_muB": {"HSE06+D3(BJ)": [1.12, -0.21]}, "gap_between_the_cells_levels_at_Γ_eV": {"r²SCAN+rVV10": 0.27, "HSE06+D3(BJ)": 0.69}, "about": "It was relaxed from the lowest form that an earlier search, in our DFT code, had found from starts near the plain cut. One whose atoms have hopped to other sites could be lower.", "largest_move_as_the_opening_relaxed_A": 0.31}, "free_gas": {"bonds_A": ["C–H 1.090", "C–H 1.090", "C–H 1.090", "C–H 1.090"], "moment_muB": 0}, "outcome": "In r²SCAN+rVV10 the cell's moment at the top isn't that of the empty sheet and the free gas, so the top and any rate assume that the spin changes freely on the way. The search met a minimum in which the gas has broken, 1.81 eV under the free gas in r²SCAN+rVV10, which includes any change in the sheet's own form. The barrier to that wasn't calculated.", "energies": {"top_over_the_free_gas_eV": {"r²SCAN+rVV10": 0.39, "HSE06+D3(BJ)": 0.14, "rev-vdW-DF2": 0.29, "RPBE+D3(0)": 0.38}, "well_over_the_free_gas_eV": {"r²SCAN+rVV10": -0.194, "HSE06+D3(BJ)": -0.262, "rev-vdW-DF2": -0.176, "RPBE+D3(0)": -0.203}, "well_before_the_top_over_the_free_gas_eV": {"r²SCAN+rVV10": -0.19, "HSE06+D3(BJ)": -0.256, "rev-vdW-DF2": -0.172, "RPBE+D3(0)": -0.198}, "well_within_the_opening_over_the_free_gas_eV": {"r²SCAN+rVV10": 0.277, "HSE06+D3(BJ)": 0.15, "rev-vdW-DF2": 0.066, "RPBE+D3(0)": 0.244}, "bonded_minimum_over_the_free_gas_eV": {"r²SCAN+rVV10": -1.81, "HSE06+D3(BJ)": -2.22, "rev-vdW-DF2": -1.87, "RPBE+D3(0)": -1.6}, "top_over_the_well_eV": {"r²SCAN+rVV10": 0.59, "HSE06+D3(BJ)": 0.4, "rev-vdW-DF2": 0.47, "RPBE+D3(0)": 0.59}, "top_over_the_well_within_the_opening_eV": {"r²SCAN+rVV10": 0.116, "HSE06+D3(BJ)": -0.008, "rev-vdW-DF2": 0.228, "RPBE+D3(0)": 0.138}}, "agreement": {"top_over_the_free_gas": "The 4 functionals span 0.25 eV (64% of r²SCAN+rVV10's value), and agree on the sign.", "well_over_the_free_gas": "The 4 functionals span 0.086 eV (44% of r²SCAN+rVV10's value), and agree on the sign."}, "the_gas's_vibrations_per_cm": {"about": "Harmonic, with the sheet held still, and negative where imaginary. Those under about 100 are within the noise.", "free": [1318, 1319, 1320, 1554, 1557, 3023, 3142, 3143, 3145], "at_the_top": [45, 136, 205, 282, 427, 1222, 1248, 1282, 1457, 1467, 2631, 2901, 3031, 3093], "along_the_path": -99}, "what_zero_point_energy_would_add_to_the_top_eV": -0.006, "rates": {"about": "Passages a second through one opening, from the gas at 1 bar, by harmonic transition-state theory with no tunnelling: the prefactor times exp(−top/kT). The prefactor has the ideal gas's free energy, and its vibrations and zero-point energy, free and at the top, with the sheet held still and soft or imaginary modes taken as at least 50 cm⁻¹. It counts one saddle, however many alike there are, and assumes that the opening is empty, so it's rough, by a factor of ten or more. A method whose rate would exceed that at which the gas arrives at the channel is left out.", "at_25_C": {"the_gas's_entropy_J_per_mol_K": 186, "log10_of_arrivals_per_s": 9.1, "log10_of_the_prefactor_per_s": 6.3, "log10_of_the_rate_per_s": {"r²SCAN+rVV10": -0.3, "HSE06+D3(BJ)": 3.9, "rev-vdW-DF2": 1.4, "RPBE+D3(0)": -0.1}, "spread_in_decades": 4.2}, "at_400_C": {"the_gas's_entropy_J_per_mol_K": 222, "log10_of_arrivals_per_s": 8.9, "log10_of_the_prefactor_per_s": 6.4, "log10_of_the_rate_per_s": {"r²SCAN+rVV10": 3.5, "HSE06+D3(BJ)": 5.4, "rev-vdW-DF2": 4.3, "RPBE+D3(0)": 3.6}, "spread_in_decades": 1.9}}, "well_before_the_top": {"height_A": 3.37, "from_the_axis_A": 0.4, "own_bonds_A": ["C–H 1.091", "C–H 1.092", "C–H 1.090", "C–H 1.090"], "closest_contacts_A": ["H to Mo 3.70", "C to S 3.67", "C to S 3.71", "H to Mo 3.76", "H to Mo 3.81", "H to S 3.32"], "bader_charge_e": -0.02, "largest_move_of_a_sheet_atom_A": 0.01, "cell_moment_muB": {"r²SCAN+rVV10": 6.0, "HSE06+D3(BJ)": 6.0, "rev-vdW-DF2": 6.0, "RPBE+D3(0)": 6.0}, "largest_opposed_moments_in_the_atoms'_spheres_muB": {"HSE06+D3(BJ)": [1.12, -0.2]}, "gap_between_the_cells_levels_at_Γ_eV": {"r²SCAN+rVV10": 0.27, "HSE06+D3(BJ)": 0.68}}, "well_within_the_opening": {"height_A": -0.14, "from_the_axis_A": 0.16, "own_bonds_A": ["C–H 1.150", "C–H 1.132", "C–H 1.086", "C–H 1.132"], "closest_contacts_A": ["H to Mo 2.23", "H to Mo 2.23", "H to Mo 2.33", "H to Mo 2.33", "H to Mo 2.45", "H to Mo 2.46"], "bader_charge_e": -0.19, "widening_A": {"Mo": 0.06}, "largest_move_of_a_sheet_atom_A": 0.15, "cell_moment_muB": {"r²SCAN+rVV10": 2.0, "HSE06+D3(BJ)": 2.0, "rev-vdW-DF2": 0.0, "RPBE+D3(0)": 0.0}, "largest_opposed_moments_in_the_atoms'_spheres_muB": {"r²SCAN+rVV10": [0.72, -0.14], "HSE06+D3(BJ)": [1.13, -0.89], "rev-vdW-DF2": [0.26, -0.25], "RPBE+D3(0)": [0.29, -0.29]}, "gap_between_the_cells_levels_at_Γ_eV": {"r²SCAN+rVV10": 0.26, "HSE06+D3(BJ)": 0.71}}, "well_after_the_top": {"height_A": -3.28, "from_the_axis_A": 0.18, "own_bonds_A": ["C–H 1.092", "C–H 1.091", "C–H 1.091", "C–H 1.092"], "closest_contacts_A": ["H to S 3.35", "H to S 3.47", "H to S 3.48", "H to S 3.49", "H to S 3.51", "H to S 3.55", "H to Mo 3.76", "C to S 3.72", "C to S 3.73", "H to Mo 3.78", "H to Mo 3.79", "H to Mo 3.83"], "bader_charge_e": -0.03, "largest_move_of_a_sheet_atom_A": 0.0, "cell_moment_muB": {"r²SCAN+rVV10": 6.0, "HSE06+D3(BJ)": 6.0, "rev-vdW-DF2": 6.0, "RPBE+D3(0)": 6.0}, "largest_opposed_moments_in_the_atoms'_spheres_muB": {"HSE06+D3(BJ)": [1.12, -0.2]}, "gap_between_the_cells_levels_at_Γ_eV": {"r²SCAN+rVV10": 0.27, "HSE06+D3(BJ)": 0.67}}, "bonded_minimum": {"height_A": -1.04, "from_the_axis_A": 1.67, "own_bonds_A": ["C–H 1.091", "C–H 1.101", "C–H 3.610", "C–H 2.364"], "closest_contacts_A": ["C to Mo 2.13", "C to Mo 2.13", "H to Mo 1.87", "H to Mo 1.88", "H to Mo 1.88", "H to Mo 1.92"], "bader_charge_e": -1.34, "largest_move_of_a_sheet_atom_A": 0.16, "cell_moment_muB": {"r²SCAN+rVV10": 4.0, "HSE06+D3(BJ)": 4.0, "rev-vdW-DF2": 4.0, "RPBE+D3(0)": 4.0}, "gap_between_the_cells_levels_at_Γ_eV": {"r²SCAN+rVV10": 0.27, "HSE06+D3(BJ)": 0.79}}, "top_of_the_path": {"height_A": -1.19, "from_the_axis_A": 0.21, "own_bonds_A": ["C–H 1.123", "C–H 1.096", "C–H 1.091", "C–H 1.103"], "closest_contacts_A": ["H to Mo 2.43", "H to Mo 2.52", "C to Mo 3.17", "H to Mo 2.74", "H to Mo 2.76", "C to Mo 3.24"], "bader_charge_e": -0.09, "widening_A": {"Mo": 0.07}, "largest_move_of_a_sheet_atom_A": 0.14, "cell_moment_muB": 0, "largest_opposed_moments_in_the_atoms'_spheres_muB": {"r²SCAN+rVV10": [0.91, -0.81], "HSE06+D3(BJ)": [1.27, -1.11], "rev-vdW-DF2": [0.37, -0.42], "RPBE+D3(0)": [0.44, -0.55]}, "gap_between_the_cells_levels_at_Γ_eV": {"r²SCAN+rVV10": 0.32, "HSE06+D3(BJ)": 0.85}, "energy_of_deforming_the_sheet_alone_eV": 0.16}, "path": {"about": "In r²SCAN+rVV10 on the quicker settings and the coarser mesh, with the smearing's entropy. Here energies count from the first image, in which the gas is already near the sheet, at about -0.07 eV from the free gas. The images include the saddles that were climbed. The others are only roughly relaxed, on springs, and can lie a few per cent over those. Of two humps that mirror each other only one was climbed. ", "images_height_A": [5.22, 4.72, 4.22, 3.74, 3.34, 3.03, 2.65, 2.19, 1.79, 1.6, 1.18, 0.95, 0.56, 0.13, -0.3, -0.69, -1.19, -1.45, -1.77, -1.89, -1.77, -2.06, -2.5, -2.88, -3.29, -3.73, -4.22, -4.72, -5.22], "images_eV": [0.0, -0.03, -0.07, -0.1, -0.1, -0.01, 0.13, 0.13, 0.18, 0.3, 0.4, 0.39, 0.37, 0.32, 0.36, 0.37, 0.41, 0.44, 0.35, 0.36, 0.21, 0.13, 0.11, 0.01, -0.09, -0.1, -0.07, -0.03, 0.0], "images_cell_moment_muB": [6.0, 6.0, 6.0, 6.0, 6.0, 6.0, 4.0, 4.0, 4.0, 4.0, 0.0, 0.0, 0.0, 0.0, 2.0, 0.0, 0.0, 0.0, 4.0, 4.0, 2.0, 4.0, 4.0, 6.0, 6.0, 6.0, 6.0, 6.0, 6.0], "saddles": [{"height_A": 1.18, "eV": 0.4}, {"height_A": -1.19, "eV": 0.41}]}, "structures": {"about": "Cartesian positions in Å, from r²SCAN+rVV10, of the guest and then of 24 of the sheet's atoms about its way.", "cell": [[14.29, 8.25, 0.0], [-14.29, 8.25, 0.0], [0.0, 0.0, 17.0]], "empty": ["Mo 3.09 -0.19 0.00", "S 4.69 -0.92 1.57", "S 4.69 -0.92 -1.57", "S -2.93 1.67 1.52", "S -2.93 1.67 -1.52", "Mo -1.40 2.75 0.00", "S -1.55 4.52 1.56", "S -1.55 4.52 -1.56", "Mo 1.40 2.75 0.00", "S 2.93 1.67 1.52", "S 2.93 1.67 -1.52", "S 1.55 4.52 1.56", "S 1.55 4.52 -1.56", "Mo -1.74 -2.59 0.00", "S 0.00 -3.36 1.51", "S 0.00 -3.36 -1.51", "Mo 1.74 -2.59 0.00", "S 3.16 -3.60 1.58", "S 3.16 -3.60 -1.58", "S -3.16 -3.60 1.58", "S -3.16 -3.60 -1.58", "S -4.69 -0.92 1.57", "S -4.69 -0.92 -1.57", "Mo -3.09 -0.19 0.00"], "well_before_the_top": ["C -0.03 0.40 3.37", "H -0.08 1.48 3.21", "H 0.14 -0.09 2.41", "H -0.97 0.05 3.80", "H 0.79 0.17 4.04", "Mo 3.09 -0.19 0.00", "S 4.69 -0.92 1.57", "S 4.69 -0.92 -1.57", "S -2.93 1.67 1.52", "S -2.93 1.67 -1.53", "Mo -1.40 2.75 0.00", "S -1.55 4.52 1.56", "S -1.55 4.52 -1.56", "Mo 1.40 2.75 0.00", "S 2.93 1.67 1.52", "S 2.93 1.67 -1.53", "S 1.55 4.52 1.56", "S 1.55 4.52 -1.56", "Mo -1.74 -2.59 0.00", "S 0.00 -3.36 1.51", "S 0.00 -3.36 -1.51", "Mo 1.74 -2.59 0.00", "S 3.16 -3.60 1.57", "S 3.16 -3.60 -1.57", "S -3.16 -3.60 1.58", "S -3.16 -3.60 -1.57", "S -4.69 -0.92 1.57", "S -4.69 -0.92 -1.57", "Mo -3.09 -0.19 0.00"], "well_within_the_opening": ["C -0.01 0.16 -0.13", "H 0.00 1.19 -0.64", "H -0.90 -0.40 -0.54", "H -0.02 0.19 0.96", "H 0.89 -0.40 -0.52", "Mo 3.15 -0.24 0.01", "S 4.72 -0.94 1.59", "S 4.71 -0.94 -1.58", "S -2.88 1.68 1.49", "S -2.92 1.68 -1.50", "Mo -1.32 2.88 -0.02", "S -1.51 4.56 1.58", "S -1.53 4.57 -1.61", "Mo 1.32 2.88 -0.02", "S 2.88 1.68 1.49", "S 2.91 1.68 -1.50", "S 1.51 4.56 1.58", "S 1.53 4.57 -1.61", "Mo -1.78 -2.63 0.01", "S 0.00 -3.37 1.51", "S 0.00 -3.37 -1.50", "Mo 1.78 -2.63 0.01", "S 3.18 -3.62 1.59", "S 3.18 -3.61 -1.58", "S -3.18 -3.62 1.59", "S -3.18 -3.61 -1.58", "S -4.72 -0.94 1.59", "S -4.71 -0.94 -1.58", "Mo -3.15 -0.24 0.01"], "well_after_the_top": ["C 0.00 0.18 -3.28", "H -0.01 1.27 -3.37", "H 0.90 -0.22 -3.74", "H -0.89 -0.22 -3.78", "H -0.02 -0.09 -2.22", "Mo 3.09 -0.19 0.00", "S 4.69 -0.92 1.57", "S 4.69 -0.92 -1.57", "S -2.93 1.67 1.52", "S -2.93 1.67 -1.52", "Mo -1.40 2.75 0.00", "S -1.55 4.52 1.56", "S -1.55 4.52 -1.56", "Mo 1.40 2.75 0.00", "S 2.93 1.67 1.52", "S 2.93 1.67 -1.52", "S 1.55 4.52 1.56", "S 1.55 4.52 -1.56", "Mo -1.74 -2.59 0.00", "S 0.00 -3.36 1.51", "S 0.00 -3.36 -1.51", "Mo 1.74 -2.59 0.00", "S 3.16 -3.60 1.57", "S 3.16 -3.60 -1.58", "S -3.16 -3.60 1.57", "S -3.16 -3.60 -1.58", "S -4.69 -0.92 1.57", "S -4.69 -0.92 -1.57", "Mo -3.09 -0.20 0.00"], "bonded_minimum": ["C 1.62 -0.92 -1.25", "H 1.81 -1.03 -2.32", "H 0.66 -0.42 -1.09", "H 0.02 1.74 0.59", "H 2.02 -1.17 1.07", "Mo 3.13 -0.04 -0.02", "S 4.73 -0.93 1.56", "S 4.71 -0.89 -1.57", "S -2.98 1.68 1.53", "S -2.96 1.68 -1.53", "Mo -1.44 2.74 0.00", "S -1.55 4.51 1.57", "S -1.54 4.51 -1.57", "Mo 1.47 2.76 -0.01", "S 3.00 1.76 1.54", "S 3.03 1.79 -1.55", "S 1.56 4.53 1.56", "S 1.56 4.54 -1.57", "Mo -1.75 -2.64 -0.02", "S -0.04 -3.42 1.52", "S -0.05 -3.47 -1.54", "Mo 1.63 -2.65 -0.02", "S 3.18 -3.61 1.56", "S 3.14 -3.62 -1.58", "S -3.17 -3.62 1.58", "S -3.19 -3.63 -1.58", "S -4.70 -0.92 1.57", "S -4.70 -0.93 -1.57", "Mo -3.11 -0.18 0.00"], "top_of_the_path": ["C -0.17 0.14 -1.20", "H -0.05 1.24 -1.36", "H -0.92 -0.25 -1.89", "H -0.41 -0.06 -0.15", "H 0.81 -0.33 -1.41", "Mo 3.16 -0.23 0.01", "S 4.72 -0.94 1.59", "S 4.72 -0.95 -1.58", "S -2.87 1.65 1.47", "S -2.99 1.72 -1.52", "Mo -1.33 2.85 -0.06", "S -1.51 4.53 1.55", "S -1.54 4.58 -1.63", "Mo 1.35 2.87 -0.04", "S 2.86 1.67 1.49", "S 2.95 1.70 -1.51", "S 1.52 4.56 1.56", "S 1.54 4.59 -1.62", "Mo -1.78 -2.64 0.01", "S 0.01 -3.36 1.51", "S 0.01 -3.40 -1.49", "Mo 1.78 -2.61 0.01", "S 3.17 -3.61 1.59", "S 3.18 -3.61 -1.57", "S -3.18 -3.62 1.59", "S -3.18 -3.62 -1.59", "S -4.71 -0.94 1.58", "S -4.73 -0.95 -1.60", "Mo -3.16 -0.22 -0.02"]}, "notes_on_the_results": {"doubts": ["Another proposed path gave no reliable top, and could be lower."]}, "run_times": ["r²SCAN+rVV10 relaxations of the perfect sheet's unit in VASP, at eight lattice constants (3 atoms): 1,317 s on 8 vCPUs (AMD EPYC).", "r²SCAN+rVV10 relaxation in VASP, with any trials of other spin states, 6 runs (74 to 79 atoms): 7,431 to 16,411 s each on 32 vCPUs (AMD EPYC).", "r²SCAN+rVV10 relaxation in VASP, with any trials of other spin states (5 atoms): 128 s on 8 vCPUs (AMD EPYC).", "a search for resting places and paths, by the learned potential PET-MAD-S 1.6 (79 atoms): 1,218 s on 8 vCPUs (Intel Xeon).", "r²SCAN+rVV10 relaxation of one image across its path, in VASP, 104 runs (79 atoms): 1,223 to 15,346 s each on 16 vCPUs (AMD EPYC, Intel Xeon).", "r²SCAN+rVV10 search for a saddle in VASP, with the guest's vibrations and any trials of other spin states there, 9 runs (79 atoms): 12,245 to 28,285 s each on 32 vCPUs (AMD EPYC, Intel Xeon).", "r²SCAN+rVV10 search for a saddle in VASP, which didn't settle, 2 runs (79 atoms): 12,824 to 19,192 s each on 32 vCPUs (AMD EPYC, Intel Xeon).", "single points in VASP, with any trials of other spin states, by r²SCAN+rVV10, rev-vdW-DF2, RPBE+D3(0), 6 runs (74 to 79 atoms): 19,235 to 39,271 s each on 16 vCPUs (AMD EPYC, Intel Xeon).", "single points in VASP, with any trials of other spin states, by r²SCAN+rVV10, HSE06+D3(BJ), 6 runs (74 to 79 atoms): 14,567 to 52,570 s each on 32 vCPUs (AMD EPYC, Intel Xeon).", "single points in VASP, with any trials of other spin states, by r²SCAN+rVV10 (74 atoms): 15,107 s on 16 vCPUs (AMD EPYC).", "the guest's vibrations by finite differences, in r²SCAN+rVV10, in VASP (5 atoms): 1,529 s on 8 vCPUs (AMD EPYC).", "single points in VASP, with any trials of other spin states, by r²SCAN+rVV10, rev-vdW-DF2, RPBE+D3(0) (5 atoms): 226 s on 8 vCPUs (AMD EPYC).", "single points in VASP, with any trials of other spin states, by r²SCAN+rVV10, HSE06+D3(BJ) (5 atoms): 185 s on 8 vCPUs (AMD EPYC).", "single points in VASP, with any trials of other spin states, by r²SCAN+rVV10 (5 atoms): 59 s on 8 vCPUs (Intel Xeon)."]}